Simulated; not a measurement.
{"formula": "Zr3Cu2Zn", "space_group": "Fd-3m", "property": "Bader charges", "method": {"name": "r²SCAN, with Bader's analysis of the density", "program": "our DFT code", "known_error": "In our tests on over 100 crystals, our DFT code's and VASP's mean charges of an element differed by 0.01 e in the median, and by about 0.3 e at most, in perchlorates, where our DFT code's match a calculation with all the electrons."}, "notes": ["A Bader charge is not an oxidation state: in a salt it's usually smaller, and in an alloy it also counts how the atoms share the space.", "Our own script averages the atoms' charges, and gives any maximum of the density on a bond between two like atoms of a non-metal or metalloid to those atoms.", "Electrons between the atoms, as in an electride, count as an atom's unless the density has a maximum there."], "structure": {"origin_choice": 2, "cell": {"a": 11.858}, "sites": [["Zr", "48f", 0.4272, 0.125, 0.125], ["Cu", "32e", 0.205, 0.205, 0.205], ["Zn", "16c", 0, 0, 0]], "relaxed_in": "r²SCAN", "starting_structure": "a calculated one from the Materials Project"}, "values": {"mean_charges_e": {"Zr": 0.78, "Cu": -0.88, "Zn": -0.49}, "mean_basin_volumes_Å3": {"Zr": 18.7, "Cu": 16.2, "Zn": 15.1}, "electrons_outside_the_atoms_per_formula_unit": 0.09}, "ground_state": {"method": "r²SCAN", "program": "our DFT code", "energy_above_hull_meV_per_atom": 57, "magnetic_order": "none"}, "notes_on_the_results": {"notes": ["The density has maxima away from the nuclei, whose 0.09 electrons per formula unit belong to no atom."]}, "run_times": {"this_property": ["Our DFT code, r²SCAN single point with Bader charges (24 atoms, 6×6×6 k-mesh): 81 s on 4 vCPUs (AMD EPYC)."]}}